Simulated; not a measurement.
{"formula": "Pb2OF2", "space_group": "P4_2/nmc", "property": "electric field gradients and quadrupole couplings", "method": {"name": "r²SCAN", "program": "dft", "known_error": "In our tests on 74 crystals, 83 quadrupole couplings of various elements lay typically 10% from the measured ones, and within 25% four times in five, though small ones can be far off."}, "notes": ["The gradients are for atoms at rest. Vzz is the tensor's principal value of largest size. A coupling is the size of eQVzz/h, for the isotope's tabulated quadrupole moment Q (Stone, IAEA, INDC(NDS)-0833, 2021).", "Spin–orbit coupling is left out, which can move the gradients at and beside Pb. In our tests it moved some heavy elements' by next to nothing, and Bi's in Bi₂Se₃ by over half.", "We haven't compared a gradient at Pb with measurement, so the known error doesn't cover it.", "The remaining notes are on the crystal's structure and ground state.", "The gap in r²SCAN is typically 20 to 30% too narrow, by our tests.", "With spin–orbit coupling a gap in r²SCAN is usually too narrow, so it needn't be nearer the real one than the gap without."], "caution": "The crystal's structure or ground state is in some doubt; see the notes after the results.", "structure": {"origin_choice": 2, "cell": {"a": 8.199, "c": 5.726}, "sites": [["Pb", "8g", 0.25, 0.0263, 0.0575], ["O", "4d", 0.25, 0.25, 0.3362], ["F", "8f", 0.5387, 0.4613, 0.25]], "relaxed_in": "r²SCAN", "starting_structure": "a measured one from the Crystallography Open Database"}, "values": {"sites": {"Pb": {"Vzz_1e21_V_per_m2": -49.4, "asymmetry": 0.48}, "O": {"Vzz_1e21_V_per_m2": 2.2, "asymmetry": 0.52, "Vzz_axis": "at right angles to c", "isotope": "17O", "quadrupole_coupling_size_MHz": 1.36, "highest_NQR_line_MHz": 0.389}, "F": {"Vzz_1e21_V_per_m2": 1.8, "asymmetry": 0.37}}}, "ground_state": {"method": "r²SCAN", "program": "dft", "energy_above_hull_meV_per_atom": 0, "magnetic_order": "none"}, "notes_on_the_results": {"notes": ["By Löwdin's projections, O's p orbital along the axis of Vzz holds 1.61 electrons, and the two across it 1.68 each on average. These counts move charge from anions to cations, so they compare only between sites with like neighbours, and to about 0.03 electron. In our tests an imbalance of under 0.2 electron followed the gradient poorly.", "The remaining notes are on the crystal's structure and ground state.", "Learned potentials relaxed some other structures of this formula and put them higher, and DFT didn't calculate them, so one may still be lower."]}, "run_times": {"this_property": ["r²SCAN single point with electric field gradients (20 atoms, 175 k-points): 21 s on 4 vCPUs (AMD EPYC).", "r²SCAN single point (20 atoms, 175 k-points): 29 s on 4 vCPUs (AMD EPYC).", "Together these used 3.3 vCPU-minutes."]}}